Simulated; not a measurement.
{"formula": "Sr6ZnAl2", "space_group": "Immm", "property": "relaxed structure and formation energy", "method": {"name": "r²SCAN", "program": "dft", "known_error": "On alloys and other crystals with few anions or none in our tests, it missed measured formation enthalpies by 0.05 eV per atom and volumes by 1.5% on average. Its competing phases and elements may have used any of our builds. Put on one zero, their energies agreed within 0.13 meV per atom in nine of ten, but about one magnetic run in fifty ended in another state."}, "notes": ["A learned potential took the relaxation's first steps, and DFT finished it. No distortion of lower symmetry was looked for, except any that an order of spins or orbitals brings, so the crystal may be unstable against one.", "The hull is built from a list of measured and predicted phases of these elements, in the same method. Most of those were relaxed by a learned potential and then loosely by DFT, which in a few left the potential's cell as it was.", "The states at the Fermi level are averaged over about 0.1 eV.", "A label such as Sr1 counts that element's sites, in the structure's order.", "The formation energy is relative to fcc Sr (ferromagnetic in r²SCAN, unlike the real metal; the moments lower that metal by about 8 meV per Sr atom), hcp Zn and fcc Al.", "Our list of phases has no other structure of this formula, so none was compared.", "r²SCAN can give a metal moments that are too large, or that the real one lacks, and can choose the wrong order."], "values": {"formation_energy_eV_per_atom": -0.079, "energy_above_hull_meV_per_atom": 81, "cohesive_energy_eV_per_atom": 2.24, "band_gap_eV": 0.0, "states_at_fermi_level_per_eV_per_atom": 0.65, "unenhanced_sommerfeld_coefficient_mJ_per_K2_per_mol_of_atoms": 1.54, "density_g_per_cm3": 3.0, "volume_Å3_per_atom": 39.7, "magnetic_order": "ferromagnetic", "kind_of_order_is_decided_in_this_method": true, "net_moment_μB_per_formula_unit": 0.64, "dimensions_of_bonding": 3, "is_polar": false, "nearest_neighbours_Å": {"Al–Al": 2.58, "Sr–Al": 3.34, "Sr–Zn": 3.54}, "neighbours": {"Sr1": "3 Al (2 at 3.34 and 1 at 3.39 Å), 1 Zn at 3.95 Å and 10 Sr at 4.02 to 4.37 Å", "Sr2": "2 Al at 3.47 and 3.72 Å, 2 Zn at 3.61 and 3.74 Å and 9 Sr at 4.02 to 4.25 Å", "Sr3": "3 Al (2 at 3.46 and 1 at 3.61 Å), 1 Zn at 3.54 Å and 9 Sr at 3.86 to 4.35 Å [1 more Zn at 4.31 Å]", "Zn1": "8 Sr (4 at 3.54 and 4 at 3.61 Å)", "Zn2": "8 Sr (4 at 3.74 and 4 at 3.95 Å)", "Al1 and Al2": "1 Al at 2.58 to 2.80 Å and 8 Sr at 3.34 to 3.72 Å"}, "shortest_distances_of_other_pairs_Å": {"Zn–Al": 4.0}, "lowest_mixture_of_other_formulas": [{"formula": "Sr8Al7", "space_group": "P2_13", "share_of_atoms": 0.476, "formation_energy_eV_per_atom": -0.244, "structure_is_from": "the Materials Project"}, {"formula": "Sr", "share_of_atoms": 0.302}, {"formula": "SrZn", "space_group": "Pnma", "share_of_atoms": 0.222, "formation_energy_eV_per_atom": -0.201, "structure_is_from": "the Materials Project"}], "energy_above_that_mixture_meV_per_atom": 81}, "structure": {"cell": {"a": 10.788, "b": 11.057, "c": 11.982}, "sites": [["Sr", "8l", 0, 0.3025, 0.3241], ["Sr", "8m", 0.1969, 0, 0.2436], ["Sr", "8n", 0.1789, 0.2682, 0], ["Zn", "2a", 0, 0, 0], ["Zn", "2c", 0.5, 0.5, 0], ["Al", "4e", 0.3704, 0, 0], ["Al", "4j", 0.5, 0, 0.3921]], "relaxed_in": "r²SCAN", "before_relaxation": {"source": "a calculated one from the Alexandria database", "space_group": "Immm", "cell": {"a": 10.732, "b": 11.215, "c": 11.86}, "sites": [["Sr", "8l", 0, 0.2998, 0.325], ["Sr", "8m", 0.2012, 0, 0.2473], ["Sr", "8n", 0.1788, 0.2629, 0], ["Zn", "2a", 0, 0, 0], ["Zn", "2c", 0.5, 0.5, 0], ["Al", "4e", 0.3691, 0, 0], ["Al", "4j", 0.5, 0, 0.3917]]}}, "run_times": {"relaxation_and_ground_state": ["The learned potential PET-MAD, first guess at the structure, which DFT may not use (18 atoms): 7 s on 4 vCPUs (AMD EPYC).", "r²SCAN single point (18 atoms, 16 k-points, spin-polarised): 69 s on 4 vCPUs (Intel Xeon).", "r²SCAN single point, 6 runs (light settings): from 6 s (18 atoms, 72 k-points) to 4.0 min (72 atoms, 16 k-points, spin-polarised) on 16 vCPUs (Intel Xeon), summing to 6.7 min.", "r²SCAN relaxation, 6 runs (spin-polarised): from 52 s (18 atoms, 5×5×5 k-mesh, 2 steps) to 14 min (72 atoms, 15 k-points, 8 steps) on 16 vCPUs (Intel Xeon), summing to 36 min.", "r²SCAN single point with band energies (18 atoms, 5×5×5 k-mesh, bands at 70 k-points, spin-polarised): 71 s on 16 vCPUs (Intel Xeon).", "Together these used 12 vCPU-hours."]}}